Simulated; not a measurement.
{"formula": "Cs2SBr6", "space_group": "Fm-3m", "property": "orbital make-up of the electronic states", "method": {"name": "r²SCAN+rVV10, with Löwdin's projections of the states", "program": "our DFT code", "known_error": "In our tests on 61 crystals, our DFT code and VASP agreed within 0.05 eV on a centre and 1 point on a share nine times in ten, but another choice of orbitals often changes a share by 10 to 60% of itself, and typically moves a centre by 0.1 eV, or by 0.3 for an early metal's d and 0.7 for a metal's p."}, "notes": ["Our DFT code projects the states on free atoms' orbitals, made orthogonal by Löwdin's method, and our own script averages over energy, so counts and shares are approximate.", "A shell's centre is the mean energy of the middle 80% of its filled states, over all its element's atoms, and its marks are the means around their 10% and 90% points. Its count includes its share of the bonds, so a formally empty shell has one too.", "Energies are from the valence-band top, and states are counted down to −17 eV. A shell may have gaps between its marks, so its centre is a mean and needn't be a level. Weight in a distant band can pull a mark far out, and the centre too.", "The shares of the highest filled and the lowest empty state are means over any states that are degenerate with them. Those within 0.3 eV can differ, since a flatter band nearby can outweigh that state.", "The rest of the states lies in shells that aren't named, such as most elements' outer s, or in no orbital, as between the atoms. Most metals' empty p shells aren't projected on, so their neighbours' counts and shares take in part of that weight.", "The empty d shell of Cs isn't projected on, so the other atoms' shares take in part of that weight.", "These states are calculated without spin–orbit coupling, which would split Br 4p and Cs 5p.", "The remaining notes are on the crystal's structure and ground state.", "The gap of a halide in r²SCAN+rVV10 is typically 25 to 35% too narrow, by our tests."], "structure": {"cell": {"a": 10.577}, "sites": [["Cs", "8c", 0.25, 0.25, 0.25], ["S", "4a", 0, 0, 0], ["Br", "24e", 0.2375, 0, 0]], "relaxed_in": "r²SCAN+rVV10", "starting_structure": "a calculated one from the Open Quantum Materials Database"}, "values": {"filled_shells": {"Cs 5p": {"electrons_per_atom": 6.0, "centre_eV": -6.38, "lower_mark_eV": -6.5, "upper_mark_eV": -6.1}, "S 3p": {"electrons_per_atom": 3.4, "centre_eV": null, "lower_mark_eV": null, "upper_mark_eV": -4.2}, "Br 4p": {"electrons_per_atom": 5.4, "centre_eV": -1.22, "lower_mark_eV": -3.7, "upper_mark_eV": -0.3}}, "shares_within_0.3_eV_of_the_valence_band_top_percent": {"Br 4p": 96, "the rest": 4}, "shares_within_0.3_eV_of_the_conduction_band_bottom_percent": {"Br 4p": 50, "S 3p": 43, "the rest": 7}, "shares_of_the_highest_filled_state_percent": {"Br 4p": 100}, "shares_of_the_lowest_empty_state_percent": {"Br 4p": 47, "S 3p": 45, "the rest": 8}}, "ground_state": {"method": "r²SCAN+rVV10", "program": "our DFT code", "energy_above_hull_meV_per_atom": 0, "magnetic_order": "none"}, "notes_on_the_results": {"notes": ["Part of S 3p lies far down, among the s bands, which pull its lower mark down to −10.3 eV, and can pull its centre too, which comes out at −5.01 eV, so neither is given as a value.", "The highest energy at which Cs 5p holds most of the states is −6.26 eV, and the next band begins 1.15 eV above that.", "The remaining notes are on the crystal's structure and ground state.", "The crystal's relaxation began in space group I4/m with 9 atoms in the primitive cell, and ended within 0.03 Å of the higher symmetry of space group Fm-3m."]}, "run_times": {"this_property": ["Our DFT code, r²SCAN+rVV10 single point with density of states (9 atoms, 4×4×4 k-mesh, 9×9×9 k-mesh for the density of states): 22 s on 16 vCPUs (Intel Xeon)."]}}